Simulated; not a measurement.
{"formula": "Zr3Au2", "space_group": "P4/mmm", "property": "plasma frequency and Fermi velocity", "method": {"name": "r²SCAN", "program": "The DFT code and BoltzTraP2 26.3.1", "known_error": "In our tests on 28 metals, its plasma frequencies missed the measured ones by 13% in the median and were mostly too high, most of all in the magnets Fe and FeSn, at 1.7 and 2.6 times the measured."}, "notes": ["BoltzTraP2 interpolated the bands from 12054 irreducible k-points. The sums over the Fermi surface are at 300 K, without spin–orbit coupling. The plasma frequency is Drude's, unscreened. All electrons are taken to have one mean free path λ, which isn't calculated. Correlations that make electrons heavier are left out.", "These are the figures of the magnetic order that is given, and can change much with that order."], "caution": "The crystal's structure or ground state is in some doubt; see the notes after the results.", "values": {"plasma_frequency_eV": 4.0, "rms_fermi_velocity_1e5_m_per_s": 3.82, "resistivity_times_mean_free_path_1e-16_ohm_m2": 13.3, "lowest_plasma_frequency_eV": 2.98, "highest_plasma_frequency_eV": 4.42, "resistivity_times_mean_free_path_along_best_axis_1e-16_ohm_m2": 10.7, "resistivity_times_mean_free_path_along_worst_axis_1e-16_ohm_m2": 26.2, "spin_polarisation_of_current_percent": -1}, "structure": {"cell": {"a": 3.182, "c": 20.202}, "sites": [["Zr", "1a", 0, 0, 0], ["Zr", "1d", 0.5, 0.5, 0.5], ["Zr", "2g", 0, 0, 0.1945], ["Zr", "2g", 0, 0, 0.3895], ["Au", "2h", 0.5, 0.5, 0.0978], ["Au", "2h", 0.5, 0.5, 0.2931]], "relaxed_in": "r²SCAN", "starting_structure": "a calculated one from the Alexandria database"}, "ground_state": {"method": "r²SCAN", "program": "dft", "energy_above_hull_meV_per_atom": 78, "magnetic_order": "ferrimagnetic", "kind_of_order_is_decided_in_this_method": false}, "notes_on_the_results": {"notes": ["The plasma frequency is 4.42 eV in the ab plane and 2.98 along c, with a root mean square of 4.00.", "The resistivity times λ is 10.7 × 10⁻¹⁶ Ω m² in the ab plane and 26.2 along c, with a harmonic mean of 13.3.", "The mean plasma frequency is 2.82 eV for the majority spin and 2.84 eV for the minority spin, which add in squares. In these sums the two spins have 0.47 and 0.39 states per eV and atom, with root-mean-square velocities of 3.63 and 4.03 × 10⁵ m/s. With one relaxation time, the current's spin polarisation is 1%, in favour of the minority spin.", "The remaining notes are on the crystal's structure and ground state.", "DFT often gives a metal weak moments that the real one lacks, so this one's may not be real."]}, "run_times": {"this_property": ["r²SCAN single point with band energies, 41 runs (10 atoms, 484 k-points, spin-polarised): from 19 s (bands at 360 k-points) to 2.0 min (bands at 603 k-points) on 16 vCPUs, summing to 32 min.", "BoltzTraP2, band interpolation and Boltzmann transport, 5 runs (10 atoms): from 12 s (18 bands, 57 irreducible k-points) to 48 s (19 bands, 1,705 irreducible k-points) on 4 vCPUs (AMD EPYC), summing to 1.8 min.", "BoltzTraP2, band interpolation and Boltzmann transport, 2 runs (10 atoms, 19 bands): 1.7 min (4,350 irreducible k-points) and 14 min (12,054 irreducible k-points) on 32 vCPUs (AMD EPYC).", "Together these used 17 vCPU-hours."]}}